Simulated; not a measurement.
{"material": "amorphous Co₆₁Ni₂₉Ta₁₀", "nominal_atomic_percent": {"Co": 61.0, "Ni": 29.0, "Ta": 10.0}, "how_its_cells_were_made": "The learned potential PET-OMat-S 1.0 cooled 4 melts of about 100 atoms (starting temperature 1900 to 2000 K) at 15 to 47 K/ps, with its pressure corrected to DFT's, to 45% of their starting temperature, and then to 300 K in a few ps. VASP, in r²SCAN at one k-point, with collinear spin from a ferromagnetic start, then relaxed each glass's atoms and volume at 0 K. So fast a quench leaves more disorder than a real glass has, and the composition may really crystallise or unmix.", "cell": "Number 3 of 3. One cell's values scatter about the glass's.", "atoms_in_the_cell": {"Co": 60, "Ni": 29, "Ta": 10}, "structure": {"method": "A learned potential's quench, relaxed in r²SCAN by VASP.", "cubic_cell_side_angstrom": 10.464, "positions_angstrom": {"Co": [[5.31, 3.28, 8.28], [8.84, 0.11, 0.23], [5.9, 2.34, 0.92], [9.51, 8.22, 3.59], [5.66, 6.99, 1.0], [9.84, 1.71, 6.21], [1.65, 2.04, 9.84], [1.89, 6.17, 8.86], [0.43, 10.43, 9.47], [1.44, 5.95, 4.82], [4.91, 0.58, 9.85], [9.07, 4.02, 2.99], [0.34, 0.96, 1.15], [0.37, 3.86, 5.05], [6.95, 0.39, 1.7], [2.4, 4.28, 0.68], [3.65, 5.61, 5.47], [0.08, 2.04, 3.49], [6.09, 1.14, 7.77], [10.2, 6.58, 9.75], [5.0, 4.33, 4.18], [1.44, 2.38, 7.47], [8.26, 1.43, 3.77], [1.82, 8.33, 10.19], [0.4, 3.18, 1.25], [6.13, 2.73, 5.65], [2.45, 7.06, 6.67], [6.65, 9.34, 10.13], [7.85, 6.99, 7.93], [1.1, 7.3, 3.06], [2.02, 1.54, 5.17], [4.57, 0.94, 5.94], [2.41, 0.07, 0.7], [7.13, 1.31, 9.77], [6.92, 9.05, 7.59], [3.62, 1.53, 7.98], [4.42, 0.63, 1.78], [4.88, 4.55, 10.35], [9.99, 3.78, 7.2], [4.15, 2.16, 4.02], [9.26, 4.64, 0.57], [9.53, 5.98, 4.34], [8.78, 4.93, 8.79], [3.61, 10.32, 3.87], [0.97, 8.36, 8.04], [5.79, 5.03, 6.35], [6.46, 5.3, 8.59], [2.62, 10.18, 8.86], [1.36, 6.37, 0.94], [0.69, 4.29, 9.32], [8.06, 8.62, 1.41], [1.85, 4.65, 6.86], [0.79, 4.89, 2.74], [3.74, 2.38, 0.11], [3.18, 7.84, 4.37], [8.12, 5.09, 6.52], [9.88, 10.32, 4.85], [0.07, 8.74, 1.16], [3.01, 3.76, 8.79], [3.4, 7.95, 8.5]], "Ni": [[8.44, 2.33, 1.35], [4.11, 5.62, 7.99], [3.61, 6.53, 10.45], [5.91, 0.68, 3.85], [5.44, 9.19, 5.24], [3.78, 3.29, 6.25], [0.68, 0.02, 7.02], [5.38, 6.73, 4.28], [4.29, 8.94, 0.12], [7.76, 6.61, 10.4], [9.25, 8.82, 6.65], [7.55, 9.44, 3.79], [9.3, 10.36, 2.5], [5.63, 7.43, 9.08], [2.54, 3.88, 4.02], [8.48, 3.26, 5.18], [7.26, 3.64, 9.99], [9.49, 6.56, 1.82], [4.77, 9.69, 7.83], [5.02, 7.41, 6.67], [7.77, 2.85, 7.59], [2.34, 1.92, 2.39], [7.37, 7.01, 2.89], [0.78, 8.31, 5.37], [8.67, 0.41, 8.07], [7.21, 5.06, 4.29], [4.25, 3.56, 2.11], [6.58, 2.86, 3.18], [2.89, 8.44, 1.95]], "Ta": [[9.57, 2.32, 9.43], [9.11, 8.67, 9.18], [5.36, 8.76, 2.69], [7.45, 0.4, 5.89], [1.29, 9.97, 3.24], [7.5, 7.48, 5.42], [2.82, 9.57, 6.24], [10.27, 6.38, 6.95], [6.8, 4.83, 1.73], [3.56, 5.94, 2.54]]}}, "density": {"method": "The volume that VASP's r²SCAN gave after the learned potential's quench.", "known_error": "Against 31 measured amorphous metals it was 3% high on average, and its root-mean-square error in a change was 9%.", "g_per_cm3": 10.2}}